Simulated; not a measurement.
{"formula": "La3CuGeSe7", "space_group": "P6_3", "property": "relaxed structure and ground state", "method": {"name": "rev-vdW-DF2", "program": "VASP 6.6.1", "in_general": "The crystal is relaxed with density functional theory in VASP, a plane-wave PAW code, using rev-vdW-DF2, a nonlocal van der Waals functional, with spin. DFT starts from a learned potential's guess (PET-MAD or PET-OMat) where that lies near the starting structure, and from the starting structure too where the guess goes far. A few collinear magnetic orders are tried wherever a moment survives, and the relaxation keeps the starting symmetry unless such an order lowers it. All this is at 0 K, for perfectly ordered crystals, without zero-point energy, spin–orbit coupling or a Hubbard U. VASP gives the energies, forces and stresses, and our own optimiser moves the atoms and the cell, with the stress corrected for the finite cutoff."}, "structure": {"cell": {"a": 10.704, "c": 6.148}, "sites": [["La", "6c", 0.132, 0.3562, 0], ["Cu", "2a", 0, 0, 0.0269], ["Ge", "2b", "1/3", "2/3", 0.4163], ["Se", "2b", "1/3", "2/3", 0.7991], ["Se", "6c", 0.0947, 0.2553, 0.5151], ["Se", "6c", 0.0971, 0.5774, 0.2627]], "relaxed_in": "rev-vdW-DF2", "starting_structure": "a measured one from the Crystallography Open Database", "before_relaxation": {"space_group": "P6_3", "cell": {"a": 10.725, "c": 6.133}, "sites": [["La", "6c", 0.1296, 0.3563, 0], ["Cu", "2a", 0, 0, 0.0308], ["Ge", "2b", "1/3", "2/3", 0.4151], ["Se", "2b", "1/3", "2/3", 0.794], ["Se", "6c", 0.0925, 0.2543, 0.5158], ["Se", "6c", 0.1014, 0.5807, 0.2646]]}}, "values": {"volume_Å3_per_atom": 25.42, "density_g_per_cm3": 6.02, "formation_energy_eV_per_atom": -1.443, "band_gap_eV": 1.09, "least_direct_gap_eV": 1.14, "magnetic_order": "none"}, "measured": ["Measured at an unlisted temperature: a = 10.725 Å and c = 6.133 Å (Journal of Alloys and Compounds 335, 5, 2002; COD 1531982). The relaxed volume is 0.1% smaller. In the measured cell, the relaxed fractional coordinates put every atom within 0.05 Å of its measured place."], "notes_on_the_results": {"notes": ["Relaxed La₃CuGeSe₇: space group P6_3, 24 atoms in the primitive cell, 25.42 Å³ per atom, 6.02 g/cm³", "Neighbours: La has 8 Se at 2.98 to 3.30 Å and 1 Cu at 3.34 Å. Cu has 3 Se at 2.39 Å, 2 Cu at 3.07 Å and 3 La at 3.34 Å [CuSe₃ trigonal plane]. Ge has 4 Se (1 at 2.35 and 3 at 2.40 Å) [GeSe₄ tetrahedron, angles 106 to 113°]. Se1 has 1 Ge at 2.35 Å and 3 La at 3.17 Å. Se2 has 1 Cu at 2.39 Å and 4 La (2 at 2.98, 1 at 3.13 and 1 at 3.30 Å). Se3 has 1 Ge at 2.40 Å and 3 La (1 at 3.04, 1 at 3.15 and 1 at 3.22 Å). The shortest La–Ge distance is 3.88 Å.", "Formation energy: −1.443 eV per atom, from double hcp La (space group P6_3/mmc), fcc Cu (space group Fm-3m), Ge (space group Fd-3m) and trigonal Se (space group P3_121).", "Magnetism: no moments survive from a start with parallel spins.", "Band gap (rev-vdW-DF2): 1.09 eV, indirect, from a point near k = (0, 0, 0.1) to a point near k = (0, 0, 0.34). At their nearest, the two edges' k-points lie 0.25 Å⁻¹ apart. The least direct gap is 1.14 eV, at a point near k = (0, 0, 0.33). Here k is in the reciprocal axes of the conventional cell."]}, "run_times": {"this_calculation": ["The learned potential PET-MAD, first guess at the structure, which DFT may not use (24 atoms): 16 s on 4 vCPUs (Intel Xeon).", "VASP, rev-vdW-DF2 single point, 2 runs (24 atoms): 2.1 min (12 k-points, spin-polarised, light settings) and 2.6 min (45 k-points) on 32 vCPUs (Intel Xeon).", "The learned potential PET-OMat, finite-difference Hessian to precondition DFT's relaxation (24 atoms): 11 s on 4 vCPUs (AMD EPYC).", "VASP, rev-vdW-DF2 relaxation (24 atoms, 12 k-points, 5 steps): 9.2 min on 32 vCPUs (Intel Xeon).", "VASP, rev-vdW-DF2 single point with band energies (24 atoms, 36 k-points, bands at 56 k-points): 28 min on 32 vCPUs (Intel Xeon).", "Together these used 22 vCPU-hours."]}}